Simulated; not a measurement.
{"material": "BaHg", "space_group": "Pm-3m (221)", "method": "Plane-wave PAW DFT in our DFT code, on a perfect, fully ordered crystal, which may really be disordered, or stable only at another pressure or temperature. The main method, r²SCAN, relaxed it at 0 K within its space group, and searched its primitive cell for a lower electronic or magnetic state. Its Fermi surface is in r²SCAN, PBEsol, LAK (the meta-GGA of Lebeda, Aschebrock and Kümmel), HSE06 and r²SCAN with spin–orbit coupling, all from that structure and any moments, with no further search. Spin–orbit coupling is left out unless it's named. The interpolated bands were cut into sheets at a row of energies, for a thermal mean at 295 K, and Chambers's formula was summed over the electrons' semiclassical orbits on them, without magnetic breakdown. Except in any section on phonons, the scattering isn't calculated. Every state is assumed to have either the same mean free path λ or the same relaxation time, whose size then cancels from the weak-field Hall coefficient.", "definitions": "The Hall tensor R is that of E = (R B) × J, and is negative for electrons. Its mean is a third of its trace. The Hall density is 1/|eR|, from that mean, and counts the carriers only for a single round pocket. ρλ is the resistivity times an equal path, and its mean is that of the mean conductivity. The Hall mobility is the size of the mean R over the mean resistivity, so in an anisotropic metal it mixes directions. It's left out where the anisotropy is extreme, or puts it above the mobility for every choice of axes. The ballistic conductance is per area of the named plane. x lies along a, y in the plane of a and b, and z at right angles to both.", "tests": "Our tests, as shares of a Hall tensor's largest component (or of 0.5e-10 m³/C, if that is more), for assumed scattering: in the main method, finer meshes and sheets moved about 4,000 metals' tensors at 0 K by a median 0.3%, about one in 100 by over 10%, and the worst by 56%. Our own sum over the triangles stands in for the orbits where the usual sheets failed, where ρλ differs over tenfold between directions, or where the tensors at 0 and 295 K lie very far apart. In PBEsol, VASP with BoltzTraP2 repeated 131 cells of up to 8 atoms within a median 2.5% for equal paths and 5% for equal times, though a tenth were over about 20% off, and the worst 73%. The finer settings moved the mean transverse magnetoresistance at 100 T nm by a median 0.3% of itself and up to 20%, where it's over 0.001%. HSE06's k-mesh is twice as coarse as the others', and neither it nor the phonons' meshes were tested.", "lab_check": "Our Hall coefficients missed their lab check, which was fixed beforehand for equal paths. In 15 nonmagnetic compounds at room temperature, two of them silicides and none an aluminide, the main method's differed from the measured ones by a median 59%, with one sign wrong, and 5 of 14 elements' signs were wrong too. For equal times the compounds' differed by 57%, with no sign wrong. With the phonons' own scattering they differed by 39%, with no sign wrong, in the 14 that gave a value. Most of the measurements are of films or were read off figures, and three doubtful ones were left out. Other studies of three of our worst misses, which we looked for only afterwards, differ from those used by up to tenfold and lie nearer to ours, so these figures may overstate our errors up to twofold.", "series": ["Crystals in Pm-3m with 1 Hg and 1 X in the primitive cell: Hall coefficients", "Crystals in Pm-3m with 1 Ba and 1 X in the primitive cell: Hall coefficients"], "doubts": ["Some of these results are doubtful; see the notes after them."], "with_the_phonons'_scattering": {"method": "The linearised Boltzmann equation was solved at 295 K, at each functional's own 0 K lattice and without spin–orbit coupling, with harmonic phonons and their couplings from density-functional perturbation theory. It leaves out thermal expansion, anharmonicity, defects and all other scattering. The mean free path is ρλ over the resistivity, averaged over three axes.", "by_method": {"r²SCAN": {"Hall_coefficient_1e-10_m3_C": 0.235, "resistivity_uohm_cm": 22.4, "mean_free_path_nm": 6.44, "Hall_mobility_cm2_V_s": 1.0, "cell_lengths_A": [4.164, 4.164, 4.164]}, "PBEsol": {"Hall_coefficient_1e-10_m3_C": 0.568, "resistivity_uohm_cm": 20.4, "mean_free_path_nm": 6.82, "Hall_mobility_cm2_V_s": 2.8, "cell_lengths_A": [4.09, 4.09, 4.09]}, "RPBE": {"Hall_coefficient_1e-10_m3_C": 1.42, "resistivity_uohm_cm": 25.8, "mean_free_path_nm": 6.27, "Hall_mobility_cm2_V_s": 5.5, "cell_lengths_A": [4.296, 4.296, 4.296]}}, "the_resistivity's_lab_check": "This method missed its lab check. At room temperature the main method differed from the measured phonon-limited resistivities of 10 compounds by a factor of 1.6 on average (7 too low). Studies of one compound can differ by 70%. It differed from 16 less certain values, most of which include defects' resistance, by a factor of 1.9 on average (15 too low)."}, "Hall_coefficient_at_295_K_for_assumed_scattering_1e-10_m3_C": {"r²SCAN": {"equal_mean_free_paths": 1.62, "equal_relaxation_times": -0.568}, "PBEsol": {"equal_mean_free_paths": 1.89, "equal_relaxation_times": 0.004}, "LAK": {"equal_mean_free_paths": 1.64, "equal_relaxation_times": -0.645}, "HSE06": {"equal_mean_free_paths": 1.74, "equal_relaxation_times": -0.262}, "r²SCAN with spin–orbit coupling": {"equal_mean_free_paths": 1.59, "equal_relaxation_times": -0.815}}, "its_mean_for_equal_paths": {"sign": "All 5 methods with a value have it positive, though they share that assumption.", "range_across_methods_1e-10_m3_C": 0.3, "as_percent_of_their_mean_size": 18.0, "equal_times_give_the_opposite_sign_in": ["r²SCAN", "LAK", "HSE06", "r²SCAN with spin–orbit coupling"]}, "from_that_mean": {"PBEsol": {"sign": "as of holes", "Hall_density_1e22_per_cm3": 3.3, "Hall_density_per_atom": 1.19, "Hall_mobility_for_each_nm_of_path_cm2_V_s": 1.28}}, "by_band_in_r²SCAN_for_equal_paths": {"about": "The bands near the Fermi level, upwards in energy, but for those with next to no part. Two that a screw axis sticks together on a face of the zone count as one.", "bands": [{"percent_of_the_conductivity": 58.8, "part_of_the_mean_Hall_coefficient_1e-10_m3_C": 3.65}, {"percent_of_the_conductivity": 33.8, "part_of_the_mean_Hall_coefficient_1e-10_m3_C": -1.39}, {"percent_of_the_conductivity": 7.4, "part_of_the_mean_Hall_coefficient_1e-10_m3_C": -0.647}]}, "magnetoresistance": {"about": "The rise of the resistivity in a field, in % and to no finer than 0.001, for equal paths. It depends only on the field times the path. A mean is over fields and currents along x, y and z. These values have no lab check.", "transverse_mean": {"r²SCAN": {"100 T nm": 0.36, "1000 T nm": 23.0}, "PBEsol": {"100 T nm": 0.38, "1000 T nm": 24.0}, "LAK": {"100 T nm": 0.36, "1000 T nm": 23.0}, "HSE06": {"100 T nm": 0.39, "1000 T nm": 24.0}, "r²SCAN with spin–orbit coupling": {"100 T nm": 0.39, "1000 T nm": 24.0}}, "longitudinal_mean": {"r²SCAN": {"100 T nm": 0.051, "1000 T nm": 2.0}, "PBEsol": {"100 T nm": 0.069, "1000 T nm": 2.9}, "LAK": {"100 T nm": 0.055, "1000 T nm": 2.0}, "HSE06": {"100 T nm": 0.057, "1000 T nm": 2.3}, "r²SCAN with spin–orbit coupling": {"100 T nm": 0.055, "1000 T nm": 1.8}}}, "Fermi_surface": {"r²SCAN": {"rho_lambda_1e-16_ohm_m2": 14.4, "mean_speed_1e5_m_s": 7.33, "ballistic_conductance_1e15_S_m2": {"(001)": 0.485, "(110)": 0.522, "(111)": 0.547}}, "PBEsol": {"rho_lambda_1e-16_ohm_m2": 14.7, "mean_speed_1e5_m_s": 7.12, "ballistic_conductance_1e15_S_m2": {"(001)": 0.475, "(110)": 0.509, "(111)": 0.533}}, "LAK": {"rho_lambda_1e-16_ohm_m2": 14.3, "mean_speed_1e5_m_s": 7.23, "ballistic_conductance_1e15_S_m2": {"(001)": 0.49, "(110)": 0.526, "(111)": 0.551}}, "HSE06": {"rho_lambda_1e-16_ohm_m2": 14.9, "mean_speed_1e5_m_s": 8.11, "ballistic_conductance_1e15_S_m2": {"(001)": 0.468, "(110)": 0.504, "(111)": 0.528}}, "r²SCAN with spin–orbit coupling": {"rho_lambda_1e-16_ohm_m2": 16.6, "mean_speed_1e5_m_s": 6.86, "ballistic_conductance_1e15_S_m2": {"(001)": 0.418, "(110)": 0.448, "(111)": 0.479}}}, "at_0_K": {"Hall_coefficient_1e-10_m3_C": {"r²SCAN": {"equal_mean_free_paths": 1.63, "equal_relaxation_times": -0.549}}, "largest_change_of_a_component_with_finer_meshes_and_sheets_in_r²SCAN": {"equal_mean_free_paths": {"1e-10_m3_C": 0.001, "percent_of_the_largest_component": 0.1}, "equal_relaxation_times": {"1e-10_m3_C": 0.002, "percent_of_the_largest_component": 0.4}}}, "copper_calculated_likewise": {"Hall_coefficient_at_295_K_1e-10_m3_C": {"with_the_phonons'_scattering": {"r²SCAN": -0.399, "PBEsol": -0.389, "RPBE": -0.477}, "equal_mean_free_paths": {"r²SCAN": -0.357, "PBEsol": -0.358, "LAK": -0.35, "HSE06": -0.375}, "equal_relaxation_times": {"r²SCAN": -0.452, "PBEsol": -0.453, "LAK": -0.444, "HSE06": -0.472}}, "transverse_magnetoresistance_at_100_T_nm_percent": {"r²SCAN": 0.027, "PBEsol": 0.027, "LAK": 0.027, "HSE06": 0.028}}, "structure_in_r²SCAN": {"conventional_cell": {"lengths_A": [4.1635, 4.1635, 4.1635], "angles_deg": [90.0, 90.0, 90.0]}, "primitive_vectors_A": [[4.1635, 0.0, 0.0], [0.0, 4.1635, 0.0], [0.0, 0.0, 4.1635]], "fractional_sites": [["Ba", 0.0, 0.0, 0.0], ["Hg", 0.5, 0.5, 0.5]]}, "notes_on_the_results": {"doubts": ["In HSE06 the program warned of a possible lower state, with a gap or unpaired spins, though true metals can get that warning too. None was searched for.", "The mean Hall coefficient's sign depends on the scattering: r²SCAN's for equal paths is the opposite of that for equal times, and so may be wrong."]}, "run_times": ["r²SCAN relaxation of the crystal, with a search for lower electronic states, in our DFT code (2 atoms): 19 s on 32 vCPUs (Intel Xeon).", "r²SCAN Fermi sheets at 295 K, with their orbits in a magnetic field, in our DFT code (2 atoms): 38 s on 16 vCPUs (Intel Xeon).", "r²SCAN Fermi sheets at 0 K, with their orbits in a magnetic field, in our DFT code, 2 runs (2 atoms): 8 to 13 s each on 16 vCPUs (AMD EPYC, Intel Xeon).", "PBEsol Fermi sheets at 295 K, with their orbits in a magnetic field, in our DFT code (2 atoms): 14 s on 16 vCPUs (AMD EPYC).", "LAK Fermi sheets at 295 K, with their orbits in a magnetic field, in our DFT code (2 atoms): 18 s on 16 vCPUs (AMD EPYC).", "HSE06 Fermi sheets at 295 K, with their orbits in a magnetic field, in our DFT code (2 atoms): 28 s on 16 vCPUs (Intel Xeon).", "r²SCAN with spin–orbit coupling Fermi sheets at 295 K, with their orbits in a magnetic field, in our DFT code (2 atoms): 47 s on 16 vCPUs (Intel Xeon).", "r²SCAN phonons and their Hall coefficient, in our DFT code (2 atoms): 389 s on 32 vCPUs (Intel Xeon).", "PBEsol relaxation of the crystal, with a search for lower electronic states, in our DFT code (2 atoms): 13 s on 32 vCPUs (AMD EPYC).", "PBEsol phonons and their Hall coefficient, in our DFT code (2 atoms): 233 s on 32 vCPUs (Intel Xeon).", "RPBE relaxation of the crystal, with a search for lower electronic states, in our DFT code (2 atoms): 13 s on 32 vCPUs (Intel Xeon).", "RPBE phonons and their Hall coefficient, in our DFT code (2 atoms): 91 s on 32 vCPUs (AMD EPYC)."]}